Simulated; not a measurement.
{"formula": "Sc2In3Ga3", "space_group": "Pmmm", "property": "optical response and colour of a metal", "method": {"name": "r²SCAN", "program": "dft", "known_error": "In our tests on 21 metals, its reflectance near 633 nm missed the measured one by 4 percentage points in the median, but by 19 to 28 in copper, TiN and AuAl₂, and in an earlier test by 38 in VN."}, "notes": ["The spectrum is that of independent particles, without local fields or spin–orbit coupling. The free electrons' damping isn't calculated, but taken as 0.1 eV. The transitions between bands are smeared by 0.1 eV, and their lifetimes, which would smooth peaks and dips, are left out.", "A reflectance is a flat surface's at normal incidence, and the colour is that of its mirror reflection in daylight. They and ε are means over polarisations. The film is free-standing and has that mean ε, and the sunlight is AM1.5G. The sphere is far smaller than the wavelength, and a value for a range is a mean over photon energy.", "The lowest plasmon is taken as the first energy at which ε₁ rises through zero with an ε₂ under 2, or under 5 if that zero is sharp. The strongest peak of energy loss can lie far higher. Over 8 eV ε₁ often grazes zero, so the plasmon can be many eV wide, and another zero could have counted. Its energy hasn't been tested against measurement."], "structure": {"cell": {"a": 4.224, "b": 4.314, "c": 8.725}, "sites": [["Sc", "2q", 0, 0, 0.261], ["In", "1b", 0.5, 0, 0], ["In", "1e", 0, 0.5, 0], ["In", "1g", 0, 0.5, 0.5], ["Ga", "1d", 0.5, 0, 0.5], ["Ga", "2t", 0.5, 0.5, 0.2582]], "relaxed_in": "r²SCAN", "starting_structure": "a calculated one from the Alexandria database"}, "values": {"unscreened_plasma_energy_of_free_electrons_eV": 5.96, "least_unscreened_plasma_energy_over_polarisations_eV": 5.71, "polarisation_of_plasmon_and_onset": "none, as they are those of the mean ε", "lowest_plasmon_eV": 13.19, "interband_onset_eV": null, "reflectance_percent": {"450 nm": 65, "550 nm": 71, "633 nm": 71, "650 nm": 71}, "permittivity_at_633_nm": {"ε1": -16, "ε2": 34}, "interband_ε2": {"0.5 eV": 51, "0.75 eV": 24, "1 eV": 36, "1.25 eV": 37, "1.5 eV": 42, "2 eV": 32, "3 eV": 13, "5 eV": 7.6}, "plasmonic_quality_−ε1/ε2_at_633_nm": 0.48, "colour_CIELAB": {"L*": 87, "a*": -2, "b*": 5, "C*": 5}, "sunlight_absorbed_by_an_opaque_piece_percent": 31, "daylight_through_a_10_nm_film_percent": 15, "width_of_hyperbolic_range_eV": 0.0, "absorption_of_a_small_sphere_in_water_um2_per_um3": {"400 to 700 nm": 12, "700 to 1350 nm": 3.5}, "mean_interband_ε2_from_800_to_2500_nm": 35}, "ground_state": {"method": "r²SCAN", "program": "dft", "energy_above_hull_meV_per_atom": 39, "magnetic_order": "none"}, "notes_on_the_results": {"notes": ["The free electrons' plasma energy is 5.96 eV (6.3 along a, 5.9 along b and 5.7 along c). With the transitions between bands, the lowest plasmon lies at 13.19 eV, where the mean ε₁ rises through zero and ε₂, with the free electrons' part, is 0.12.", "Up to 8 eV, the mean ε₂ of the transitions between bands has a local peak of 43 at 1.6 eV. It is already over 1 at 0.3 eV, the lowest energy that is looked at, so no onset is given. A clear window, in which it stays under 1 just above the plasmon, is looked for only where the plasmon lies under 5 eV.", "At 633 nm, depending on the polarisation, it reflects 69% along a, 70% along b and 74% along c, a contrast of 5 points.", "The absorption of a small sphere of it in water has no strong, clear peak between 0.5 and 5 eV, but rises to 57 μm² per μm³ by 5 eV. The sphere's plasmon needs ε₁ near −3.5 and a small ε₂.", "From 1.35 eV to 1.44 eV, ε₁ is negative for one polarisation and positive for another. But to count as hyperbolic it has to be larger in size than ε₂ in both, and no such range is 0.05 eV wide. Within that stretch it comes nearest at 1.40 eV, where ε is 0.69 + 38i along a, −0.47 + 39i along b and −3.1 + 45i along c."]}, "run_times": {"this_property": ["r²SCAN single point with independent-particle optics (8 atoms, 392 k-points, 196-point k-mesh for the optics, 109 bands, k·p interpolation between the k-points): 80 s on 4 vCPUs (Intel Xeon)."]}}